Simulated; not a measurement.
{"formula": "RbScVCl6", "space_group": "P-31c", "property": "refractive index and optical absorption", "method": {"name": "r²SCAN+U+rVV10 by independent particles, moved to HSE06's gap, without excitons, local fields, phonons or spin–orbit coupling", "program": "dft", "known_error": "We have no test on magnets, and in our tests on 54 other crystals with direct gaps over 1.2 eV, it missed the refractive index measured below the gap by 3% on average."}, "notes": ["In a magnet one shift for all transitions is crude, and those within an ion's own shell, which colour many such crystals, are missing.", "The onsets share the error of HSE06's gap. In our tests on 44 magnetic insulators of 3d metals, HSE06 missed the measured gap, mostly an edge of absorption, by 0.7 eV on average, and was usually too wide.", "The remaining notes are on the crystal's structure and ground state.", "In our tests on five chlorides and bromides, the gap in r²SCAN with a U was up to 1.5 eV too narrow.", "r²SCAN+U+rVV10 can choose the wrong magnetic order, or give one to a crystal that really has none."], "caution": "The crystal's structure or ground state is in some doubt; see the notes after the results.", "structure": {"cell": {"a": 6.41, "c": 14.643}, "sites": [["Rb", "2b", 0, 0, 0], ["Sc", "2c", "1/3", "2/3", 0.25], ["V", "2d", "2/3", "1/3", 0.25], ["Cl", "12i", -0.0002, 0.364, 0.6527]], "relaxed_in": "r²SCAN+U+rVV10 (U = 1 eV on V)", "starting_structure": "a calculated one from the Alexandria database"}, "values": {"refractive_index_at_long_wavelengths": 1.7, "electronic_permittivity": 2.89, "refractive_index_at_589_nm": 1.73, "refractive_index_at_589_nm_by_polarisation": {"across c": 1.75, "along c": 1.71}, "birefringence_at_long_wavelengths": 0.028, "birefringence_at_589_nm": 0.038, "abbe_number": 27, "onset_of_direct_absorption_at_1_per_μm_eV": 3.41, "onset_above_band_gap_eV": 0.08, "onset_of_direct_absorption_at_10_per_μm_eV": 3.48, "direct_absorption_at_589_nm_per_μm": 0, "efficiency_of_an_ideal_solar_cell_0.5_μm_thick_by_direct_absorption_percent": 1.0}, "ground_state": {"method": "r²SCAN+U+rVV10", "program": "dft", "energy_above_hull_meV_per_atom": 23, "magnetic_order": "ferromagnetic", "kind_of_order_is_decided_in_this_method": false}, "notes_on_the_results": {"notes": ["Every transition is moved up by 1.13 eV, which makes the least direct gap 3.41 eV, as in HSE06. The band gap in HSE06 is 3.33 eV, and without a phonon or the flip of a spin nothing is absorbed between the two.", "The transition across r²SCAN+U+rVV10's least direct gap, at Γ, is weak: its Kane energy 2|p|²/m is 0.03 eV, as a mean over polarisations (0.04 across c and 0.00 along c). Several states lie at each end, and the Kane energy is summed over those at one end. The first transition at that point whose mean Kane energy is 1 eV or more lies 2.53 eV higher. But absorption is strong just above that gap, so the transition across the least direct gap doesn't describe the edge.", "The polarisations' onsets lie close together: their spread, from where one reaches 1 per μm to where all do, is 0.03 eV.", "Up to 10 eV, the mean ε₂, smoothed by 0.1 eV, has 5 peaks, of which the lowest in energy and the most prominent are 0.76 at 3.5 eV, 2.3 at 6.1 eV, 3.0 at 7.8 eV and 2.9 at 9.1 eV.", "The remaining notes are on the crystal's structure and ground state.", "The magnetic order is undecided, since the lowest states are too close to rank with confidence."]}, "run_times": {"this_property": ["HSE06 single point with band energies (18 atoms, 32 k-points, bands at 2 k-points, spin-polarised): 3.0 min on 16 vCPUs (Intel Xeon).", "r²SCAN+U+rVV10 single point with independent-particle optics (18 atoms, 108 k-points, 190 bands, k·p interpolation between the k-points, spin-polarised): 96 s on 16 vCPUs (Intel Xeon).", "r²SCAN+U+rVV10 single point with independent-particle optics (18 atoms, 108 k-points, 1 k-point for the optics, 54 empty bands, spin-polarised): 49 s on 16 vCPUs (Intel Xeon).", "Together these used 86 vCPU-minutes."]}}